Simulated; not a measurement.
{"formula": "Na5Ce3S8", "space_group": "R-3m", "property": "Bader charges", "method": {"name": "r²SCAN, with Bader's analysis of the density", "program": "our DFT code", "known_error": "In our tests on over 100 crystals, our DFT code's and VASP's mean charges of an element differed by 0.01 e in the median, and by about 0.3 e at most, in perchlorates, where our DFT code's match a calculation with all the electrons."}, "notes": ["A Bader charge is not an oxidation state: in a salt it's usually smaller, and in an alloy it also counts how the atoms share the space.", "Our own script averages the atoms' charges, and gives any maximum of the density on a bond between two like atoms of a non-metal or metalloid to those atoms.", "Electrons between the atoms, as in an electride, count as an atom's unless the density has a maximum there.", "The remaining notes are on the crystal's structure and ground state.", "r²SCAN leaves the 4f electron of trivalent Ce at the Fermi level, which can make an insulator a metal. A partly filled 4f shell has several states in r²SCAN, and a calculation can end in one that is up to 0.1 eV per atom above the lowest.", "r²SCAN can give a metal moments that are too large, or that the real one lacks, and can choose the wrong order."], "caution": "The crystal's structure or ground state is in some doubt; see the notes after the results.", "structure": {"cell": {"a": 8.166, "c": 19.667}, "sites": [["Na", "3a", 0, 0, 0], ["Na", "3b", 0, 0, 0.5], ["Na", "9d", 0.5, 0, 0.5], ["Ce", "9e", 0.5, 0, 0], ["S", "6c", 0, 0, 0.2548], ["S", "18h", 0.1593, 0.8407, 0.5906]], "relaxed_in": "r²SCAN", "starting_structure": "a calculated one from the Alexandria database"}, "values": {"mean_charges_e": {"Na": 0.87, "Ce": 1.96, "S": -1.28}, "mean_basin_volumes_Å3": {"Na": 9.5, "Ce": 18.9, "S": 34.3}}, "ground_state": {"method": "r²SCAN", "program": "our DFT code", "energy_above_hull_meV_per_atom": 13, "magnetic_order": "antiferromagnetic", "kind_of_order_is_decided_in_this_method": false}, "notes_on_the_results": {"notes": ["The remaining notes are on the crystal's structure and ground state.", "The magnetic order is undecided, since the lowest states are too close to rank with confidence."]}, "run_times": {"this_property": ["Our DFT code, r²SCAN single point with Bader charges (32 atoms, 108 k-points, spin-polarised): 86 s on 16 vCPUs (Intel Xeon)."]}}